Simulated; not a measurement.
{"material": "amorphous Zr₀.₉Y₀.₁O₁.₉₅ on Si", "family": "amorphous insulators on silicon, germanium and other cubic channels", "design": {"channel": "Si", "host": "Zr", "guest": "Y", "share": 0.1, "nitrogen": 0}, "what": "one periodic stack of amorphous Zr₀.₉Y₀.₁O₁.₉₅ and Si(001), with two interfaces", "formula": "Y4Zr34O90Si88", "method": "A stack is periodic, with two abrupt interfaces on Si(001), and has no native oxide, interlayer, hydrogen or fixed charge. The insulator has just enough extra anions to take the electrons of the faces' cut bonds. The insulator was melted and quenched between the faces by the learned potential PET-MAD, with every mass set to 25 u, under restraints that keep the channel whole, its back bonds free of anions, the anions apart and the film unpolarised. Then r²SCAN relaxed it for up to about eight steps at one k-point, with the channel's inner planes held, and lined up the two sides by the potentials at their atoms. The insulator's edges are medians over 6 cells of the glass alone, which PET-MAD quenched and r²SCAN relaxed. They are from PBE0 with 1/ε∞ of exact exchange, in one snapshot of PET-MAD's zero-point and 300 K vibrations. The channel's edges are HSE06's at r²SCAN's lattice, with the valence edge raised as spin–orbit coupling raises r²SCAN's. The code is our DFT code, but for the channel's lattice and spin–orbit shift and the glass's ε∞, which are VASP's.", "check_against_measurements": {"summary": "This method failed its check, against internal photoemission from one group on 12 channels and photoemission from seven groups on silicon. Between channels, a change in the insulator's conduction edge over the channel's valence edge was 0.68 eV off (root mean square), where 0.5 was allowed and predicting no change gives 0.70. A change of insulator was 0.69 eV off for electrons, against 0.64, and 0.87 for holes, against 0.92. Without silica, both were about twice as far off as predicting no change. Against internal photoemission, the conduction edges of insulators other than silica lay 0.5 eV too low on silicon, on average, and 0.5 eV too high on germanium. Barriers for holes were 0.7 eV too high on average, and Al₂O₃'s and HfO₂'s on silicon 0.9 to 2.3 eV too high. Nine of the alloy channels weren't compared, SiGe among them. The channel's gap, which the barrier for electrons subtracts, is unchecked, as are the density, the permittivity and the bonds.", "properties": {}}, "caveats": ["The potential feels no long-range field, and it sets where the ions near the interface end up, and so the interface's dipole. Melting eight pairs again in r²SCAN moved their mean barriers by up to 0.7 eV, and the standard errors leave that out.", "A stack has a gap if r²SCAN gives it over 0.3 eV at its one k-point. The others are averaged in, and the mean is unsound if they are the majority.", "By our own rule, a cell is partly crystallised if its cations' strongest Bragg peak is over half a perfect crystal's. Glassy ones have 0.15 to 0.4 of it, and some lie between.", "The hybrid's gaps of these glasses can miss those of real films by about 2 eV either way. Silica's is 9.9 eV against a measured 8.9 (Afanas'ev and Stesmans, 2000)."], "why_null": "On silicon, melts by this potential put the conduction edges of Al₂O₃, AlN and ZrO₂ 0.9 to 1.7 eV below those from internal photoemission, so such melts' barriers are left null where the cations are mostly Al or mostly Zr.", "against_photoemission": "This very pair wasn't compared. In the check's ZrO₂ on Si, the insulator's conduction edge over the channel's valence edge is 0.57 eV below the median of 3 series of measurements (whose values span 1.0 eV), and the barrier for holes is 0.30 eV above the median of 3 series of measurements (whose values span 0.6 eV). This design may miss by another amount.", "this_stack": {"electron_barrier_ev": null, "hole_barrier_ev": null, "r2scan_gap_at_one_k_point_ev": 1.05}, "mean_of_all_stacks": {"electron_barrier_ev": null, "hole_barrier_ev": null, "percent_with_a_gap": 100.0}, "partly_crystallised": false, "strongest_bragg_peak_of_the_cations": 0.408, "mean_atom_of_the_channel_faces": {"bonds_to_insulator_anions": 2.0, "bonds_to_insulator_cations": 0.0, "bonds_along_the_face": 0.0, "share_with_under_four_bonds": 0.0}, "largest_force_left_ev_angstrom": 0.112, "quench_ps": 13.8, "structure_from_learned_potential": {"lattice_angstrom": [[10.88, 0.0, 0.0], [0.0, 10.88, 0.0], [0.0, 0.0, 31.405]], "sites_fractional": [["Si", 0.9689, 0.9681, 0.4329], ["Si", 0.2672, 0.2645, 0.4357], ["Si", 0.9721, 0.4624, 0.4269], ["Si", 0.2566, 0.7622, 0.4342], ["Si", 0.4741, 0.9625, 0.4402], ["Si", 0.7585, 0.2638, 0.4301], ["Si", 0.4849, 0.464, 0.4399], ["Si", 0.7631, 0.7645, 0.4269], ["Si", 0.1276, 0.3648, 0.3889], ["Si", 0.3759, 0.1174, 0.395], ["Si", 0.12, 0.871, 0.3898], ["Si", 0.3752, 0.6159, 0.396], ["Si", 0.6187, 0.3728, 0.3885], ["Si", 0.8677, 0.1162, 0.3905], ["Si", 0.6181, 0.8764, 0.3899], ["Si", 0.8721, 0.6177, 0.3871], ["Si", 0.9971, 0.2422, 0.3469], ["Si", 0.2485, 0.0, 0.3483], ["Si", 0.9988, 0.746, 0.3458], ["Si", 0.2501, 0.4992, 0.348], ["Si", 0.4952, 0.2426, 0.3476], ["Si", 0.7434, 0.9982, 0.346], ["Si", 0.4956, 0.7435, 0.3486], ["Si", 0.7436, 0.4972, 0.3452], ["Si", 0.125, 0.125, 0.3031], ["Si", 0.375, 0.375, 0.3031], ["Si", 0.125, 0.625, 0.3031], ["Si", 0.375, 0.875, 0.3031], ["Si", 0.625, 0.125, 0.3031], ["Si", 0.875, 0.375, 0.3031], ["Si", 0.625, 0.625, 0.3031], ["Si", 0.875, 0.875, 0.3031], ["Si", 0.0, 0.0, 0.2598], ["Si", 0.25, 0.25, 0.2598], ["Si", 0.0, 0.5, 0.2598], ["Si", 0.25, 0.75, 0.2598], ["Si", 0.5, 0.0, 0.2598], ["Si", 0.75, 0.25, 0.2598], ["Si", 0.5, 0.5, 0.2598], ["Si", 0.75, 0.75, 0.2598], ["Si", 0.125, 0.375, 0.2165], ["Si", 0.375, 0.125, 0.2165], ["Si", 0.125, 0.875, 0.2165], ["Si", 0.375, 0.625, 0.2165], ["Si", 0.625, 0.375, 0.2165], ["Si", 0.875, 0.125, 0.2165], ["Si", 0.625, 0.875, 0.2165], ["Si", 0.875, 0.625, 0.2165], ["Si", 0.0, 0.25, 0.1732], ["Si", 0.25, 0.0, 0.1732], ["Si", 0.0, 0.75, 0.1732], ["Si", 0.25, 0.5, 0.1732], ["Si", 0.5, 0.25, 0.1732], ["Si", 0.75, 0.0, 0.1732], ["Si", 0.5, 0.75, 0.1732], ["Si", 0.75, 0.5, 0.1732], ["Si", 0.125, 0.125, 0.1299], ["Si", 0.375, 0.375, 0.1299], ["Si", 0.125, 0.625, 0.1299], ["Si", 0.375, 0.875, 0.1299], ["Si", 0.625, 0.125, 0.1299], ["Si", 0.875, 0.375, 0.1299], ["Si", 0.625, 0.625, 0.1299], ["Si", 0.875, 0.875, 0.1299], ["Si", 0.0018, 0.9976, 0.0861], ["Si", 0.2487, 0.253, 0.0865], ["Si", 1.0, 0.5031, 0.0852], ["Si", 0.2482, 0.7523, 0.085], ["Si", 0.5009, 0.0014, 0.085], ["Si", 0.7508, 0.2491, 0.0854], ["Si", 0.5014, 0.499, 0.0877], ["Si", 0.7509, 0.7553, 0.0871], ["Si", 0.1287, 0.3816, 0.0418], ["Si", 0.3749, 0.1298, 0.0428], ["Si", 0.1258, 0.8777, 0.0395], ["Si", 0.3802, 0.6267, 0.0448], ["Si", 0.6271, 0.3784, 0.0432], ["Si", 0.88, 0.1246, 0.0428], ["Si", 0.6357, 0.8838, 0.0416], ["Si", 0.8796, 0.6381, 0.0433], ["Si", 0.0231, 0.233, 0.0011], ["Si", 0.2311, 0.0286, 0.9984], ["Si", 0.9809, 0.7755, 0.9939], ["Si", 0.2773, 0.4883, 0.9995], ["Si", 0.4785, 0.2773, 0.0006], ["Si", 0.78, 0.9889, 0.9947], ["Si", 0.5301, 0.7305, 0.0046], ["Si", 0.7353, 0.5297, 0.004], ["O", 0.0617, 0.6741, 0.8516], ["Zr", 0.35, 0.3579, 0.6318], ["O", 0.9499, 0.6574, 0.7777], ["O", 0.7104, 0.8166, 0.7352], ["O", 0.2328, 0.7828, 0.793], ["O", 0.8221, 0.5505, 0.8771], ["O", 0.0354, 0.7196, 0.949], ["Zr", 0.8533, 0.272, 0.6773], ["Zr", 0.9062, 0.0811, 0.8316], ["O", 0.2372, 0.551, 0.9551], ["Zr", 0.1321, 0.6298, 0.7923], ["O", 0.2845, 0.7584, 0.8878], ["Zr", 0.6379, 0.1623, 0.9111], ["O", 0.8581, 0.8312, 0.6203], ["Zr", 0.1975, 0.1196, 0.6698], ["O", 0.3218, 0.4087, 0.7432], ["O", 0.6279, 0.6261, 0.9881], ["O", 0.6082, 0.0371, 0.7751], ["Zr", 0.0668, 0.4822, 0.6709], ["Zr", 0.6092, 0.6612, 0.7588], ["Zr", 0.1469, 0.6356, 0.9079], ["O", 0.7684, 0.4407, 0.5206], ["O", 0.3866, 0.7443, 0.6798], ["Zr", 0.4127, 0.4273, 0.8007], ["O", 0.5541, 0.4748, 0.4867], ["Zr", 0.7413, 0.005, 0.725], ["O", 0.7787, 0.1077, 0.6527], ["O", 0.0961, 0.7553, 0.5692], ["O", 0.2672, 0.305, 0.8158], ["O", 0.8366, 0.0941, 0.7738], ["O", 0.6329, 0.7432, 0.6545], ["O", 0.6849, 0.2274, 0.4739], ["Y", 0.6058, 0.1848, 0.6175], ["O", 0.4871, 0.3925, 0.5927], ["O", 0.9505, 0.2407, 0.8697], ["O", 0.0256, 0.5268, 0.5634], ["Zr", 0.33, 0.5903, 0.704], ["O", 0.4572, 0.2436, 0.6681], ["Zr", 0.6617, 0.2225, 0.7918], ["O", 0.948, 0.3729, 0.6327], ["O", 0.4696, 0.4917, 0.674], ["O", 0.9977, 0.2649, 0.5395], ["O", 0.5499, 0.3226, 0.8326], ["O", 0.7674, 0.8974, 0.8433], ["O", 0.7334, 0.2693, 0.5726], ["O", 0.3501, 0.0029, 0.6818], ["O", 0.7156, 0.3351, 0.8972], ["O", 0.7343, 0.0572, 0.9507], ["Zr", 0.3923, 0.7144, 0.8279], ["Zr", 0.8644, 0.499, 0.7646], ["Zr", 0.1794, 0.9079, 0.5869], ["O", 0.204, 0.2134, 0.4786], ["O", 0.2349, 0.1273, 0.738], ["O", 0.8711, 0.8579, 0.4449], ["Zr", 0.9277, 0.6772, 0.5943], ["O", 0.2852, 0.9809, 0.9533], ["Y", 0.1778, 0.988, 0.7927], ["O", 0.3748, 0.3635, 0.4495], ["O", 0.5369, 0.7989, 0.7931], ["O", 0.0025, 0.1432, 0.6742], ["O", 0.1228, 0.9525, 0.6465], ["O", 0.4748, 0.7952, 0.9623], ["O", 0.3606, 0.879, 0.5971], ["O", 0.2547, 0.0238, 0.5412], ["O", 0.2737, 0.5515, 0.828], ["Zr", 0.675, 0.4699, 0.8486], ["O", 0.147, 0.5767, 0.7242], ["O", 0.3747, 0.997, 0.795], ["Zr", 0.9341, 0.0011, 0.6358], ["O", 0.0234, 0.5178, 0.4712], ["O", 0.559, 0.993, 0.6017], ["O", 0.5052, 0.181, 0.5504], ["O", 0.4916, 0.2348, 0.7558], ["Y", 0.6012, 0.5555, 0.6192], ["O", 0.8119, 0.4827, 0.9637], ["Zr", 0.5958, 0.9435, 0.8346], ["O", 0.0162, 0.0223, 0.478], ["Zr", 0.5641, 0.3523, 0.7069], ["O", 0.5134, 0.0311, 0.89], ["O", 0.529, 0.2254, 0.9556], ["O", 0.6843, 0.7032, 0.4648], ["O", 0.9571, 0.633, 0.6588], ["O", 0.0145, 0.9387, 0.8306], ["O", 0.2373, 0.5109, 0.6462], ["Zr", 0.4462, 0.0093, 0.5491], ["O", 0.0687, 0.4544, 0.8932], ["O", 0.7608, 0.584, 0.718], ["O", 0.51, 0.561, 0.839], ["O", 0.376, 0.3804, 0.9879], ["O", 0.7076, 0.125, 0.8474], ["O", 0.0719, 0.173, 0.8022], ["Zr", 0.8884, 0.3964, 0.9154], ["O", 0.5107, 0.9826, 0.4902], ["Zr", 0.7025, 0.6151, 0.5194], ["Zr", 0.0982, 0.3302, 0.8455], ["O", 0.9619, 0.283, 0.9581], ["O", 0.2578, 0.2024, 0.6171], ["O", 0.1724, 0.3129, 0.6878], ["O", 0.952, 0.3909, 0.7183], ["O", 0.0238, 0.0234, 0.5764], ["O", 0.5751, 0.9999, 0.6947], ["O", 0.8774, 0.8799, 0.9803], ["O", 0.7316, 0.6124, 0.8037], ["Zr", 0.4353, 0.0633, 0.7399], ["O", 0.1914, 0.7221, 0.4788], ["O", 0.7186, 0.2397, 0.7265], ["O", 0.1264, 0.1311, 0.987], ["O", 0.7839, 0.3716, 0.8046], ["O", 0.055, 0.4313, 0.7937], ["O", 0.3617, 0.8641, 0.445], ["Zr", 0.4018, 0.8855, 0.9168], ["O", 0.7899, 0.5559, 0.594], ["O", 0.8839, 0.9145, 0.6952], ["O", 0.6899, 0.3593, 0.6568], ["O", 0.871, 0.359, 0.4409], ["O", 0.5063, 0.8079, 0.8691], ["O", 0.5781, 0.6506, 0.5602], ["Y", 0.8742, 0.7293, 0.8406], ["Zr", 0.6174, 0.3159, 0.5232], ["Zr", 0.478, 0.8845, 0.651], ["O", 0.58, 0.4591, 0.7598], ["Zr", 0.0553, 0.6442, 0.5127], ["O", 0.4152, 0.6219, 0.7622], ["Zr", 0.1712, 0.3026, 0.7529], ["Zr", 0.8913, 0.3835, 0.5674], ["O", 0.8811, 0.699, 0.5278], ["Zr", 0.8009, 0.7454, 0.6822], ["Zr", 0.0969, 0.1252, 0.5208]]}, "structure_after_r2scan": {"lattice_angstrom": [[10.88, 0.0, 0.0], [0.0, 10.88, 0.0], [0.0, 0.0, 31.405]], "sites_fractional": [["Si", 0.9695, 0.9697, 0.432], ["Si", 0.2661, 0.2681, 0.4343], ["Si", 0.9723, 0.4664, 0.4266], ["Si", 0.2573, 0.765, 0.4338], ["Si", 0.472, 0.9665, 0.4392], ["Si", 0.7634, 0.2642, 0.4267], ["Si", 0.4839, 0.4655, 0.4371], ["Si", 0.7625, 0.7681, 0.4273], ["Si", 0.1275, 0.3699, 0.3885], ["Si", 0.3742, 0.119, 0.3948], ["Si", 0.1207, 0.8722, 0.3897], ["Si", 0.3753, 0.6188, 0.3959], ["Si", 0.6194, 0.3735, 0.3874], ["Si", 0.871, 0.1159, 0.3889], ["Si", 0.6179, 0.8792, 0.3901], ["Si", 0.8704, 0.6203, 0.3878], ["Si", 0.9991, 0.2445, 0.3464], ["Si", 0.2486, 0.0002, 0.3477], ["Si", 0.9986, 0.7465, 0.3459], ["Si", 0.2516, 0.5011, 0.3474], ["Si", 0.495, 0.2425, 0.347], ["Si", 0.7439, 0.9983, 0.3454], ["Si", 0.4965, 0.7451, 0.3484], ["Si", 0.745, 0.4987, 0.3449], ["Si", 0.125, 0.125, 0.3031], ["Si", 0.375, 0.375, 0.3031], ["Si", 0.125, 0.625, 0.3031], ["Si", 0.375, 0.875, 0.3031], ["Si", 0.625, 0.125, 0.3031], ["Si", 0.875, 0.375, 0.3031], ["Si", 0.625, 0.625, 0.3031], ["Si", 0.875, 0.875, 0.3031], ["Si", 0.0, 0.0, 0.2598], ["Si", 0.25, 0.25, 0.2598], ["Si", 0.0, 0.5, 0.2598], ["Si", 0.25, 0.75, 0.2598], ["Si", 0.5, 0.0, 0.2598], ["Si", 0.75, 0.25, 0.2598], ["Si", 0.5, 0.5, 0.2598], ["Si", 0.75, 0.75, 0.2598], ["Si", 0.125, 0.375, 0.2165], ["Si", 0.375, 0.125, 0.2165], ["Si", 0.125, 0.875, 0.2165], ["Si", 0.375, 0.625, 0.2165], ["Si", 0.625, 0.375, 0.2165], ["Si", 0.875, 0.125, 0.2165], ["Si", 0.625, 0.875, 0.2165], ["Si", 0.875, 0.625, 0.2165], ["Si", 0.0, 0.25, 0.1732], ["Si", 0.25, 0.0, 0.1732], ["Si", 0.0, 0.75, 0.1732], ["Si", 0.25, 0.5, 0.1732], ["Si", 0.5, 0.25, 0.1732], ["Si", 0.75, 0.0, 0.1732], ["Si", 0.5, 0.75, 0.1732], ["Si", 0.75, 0.5, 0.1732], ["Si", 0.125, 0.125, 0.1299], ["Si", 0.375, 0.375, 0.1299], ["Si", 0.125, 0.625, 0.1299], ["Si", 0.375, 0.875, 0.1299], ["Si", 0.625, 0.125, 0.1299], ["Si", 0.875, 0.375, 0.1299], ["Si", 0.625, 0.625, 0.1299], ["Si", 0.875, 0.875, 0.1299], ["Si", 0.0016, 0.9974, 0.0865], ["Si", 0.2482, 0.2531, 0.0866], ["Si", 0.0, 0.5028, 0.0857], ["Si", 0.2483, 0.7523, 0.0854], ["Si", 0.5002, 0.0018, 0.0853], ["Si", 0.7501, 0.2495, 0.0859], ["Si", 0.5014, 0.4989, 0.0878], ["Si", 0.7507, 0.7557, 0.0874], ["Si", 0.127, 0.3815, 0.0419], ["Si", 0.3738, 0.1292, 0.0429], ["Si", 0.1261, 0.8777, 0.0398], ["Si", 0.3792, 0.6268, 0.0452], ["Si", 0.6273, 0.3784, 0.0432], ["Si", 0.8787, 0.1249, 0.0436], ["Si", 0.6338, 0.8838, 0.0421], ["Si", 0.8797, 0.6376, 0.0442], ["Si", 0.021, 0.2324, 0.0022], ["Si", 0.2281, 0.0302, 0.999], ["Si", 0.9793, 0.7762, 0.9959], ["Si", 0.2767, 0.4878, 0.0008], ["Si", 0.4763, 0.2786, 0.0021], ["Si", 0.7796, 0.9881, 0.9967], ["Si", 0.5295, 0.7299, 0.0056], ["Si", 0.7343, 0.5317, 0.0052], ["O", 0.0585, 0.6753, 0.8532], ["Zr", 0.3369, 0.3625, 0.6364], ["O", 0.9457, 0.6609, 0.7796], ["O", 0.712, 0.8185, 0.7382], ["O", 0.2284, 0.7863, 0.7943], ["O", 0.8202, 0.5525, 0.8779], ["O", 0.0325, 0.7205, 0.9504], ["Zr", 0.846, 0.277, 0.6756], ["Zr", 0.9021, 0.0851, 0.834], ["O", 0.2361, 0.552, 0.9562], ["Zr", 0.1277, 0.6328, 0.7943], ["O", 0.2828, 0.7584, 0.8889], ["Zr", 0.6375, 0.1628, 0.9138], ["O", 0.8521, 0.84, 0.6196], ["Zr", 0.1874, 0.1233, 0.6712], ["O", 0.3147, 0.4148, 0.7441], ["O", 0.6271, 0.6267, 0.988], ["O", 0.5993, 0.0432, 0.7777], ["Zr", 0.0568, 0.4918, 0.6721], ["Zr", 0.6067, 0.6649, 0.7605], ["Zr", 0.1455, 0.6374, 0.9102], ["O", 0.7713, 0.4501, 0.517], ["O", 0.3785, 0.7521, 0.6778], ["Zr", 0.4086, 0.4301, 0.801], ["O", 0.5549, 0.4771, 0.4841], ["Zr", 0.7337, 0.0042, 0.7298], ["O", 0.7795, 0.1321, 0.64], ["O", 0.0902, 0.765, 0.5688], ["O", 0.2631, 0.3084, 0.8161], ["O", 0.8301, 0.0987, 0.7764], ["O", 0.6279, 0.7486, 0.6551], ["O", 0.6928, 0.223, 0.4712], ["Y", 0.5952, 0.2068, 0.614], ["O", 0.4738, 0.3945, 0.5982], ["O", 0.9477, 0.2426, 0.8709], ["O", 0.0214, 0.5373, 0.564], ["Zr", 0.3238, 0.6016, 0.7045], ["O", 0.4496, 0.2472, 0.6714], ["Zr", 0.6588, 0.2278, 0.793], ["O", 0.9418, 0.3823, 0.6328], ["O", 0.4617, 0.4983, 0.6766], ["O", 0.9947, 0.2729, 0.5405], ["O", 0.5465, 0.3275, 0.8335], ["O", 0.7646, 0.9009, 0.8446], ["O", 0.7252, 0.29, 0.5705], ["O", 0.3439, 0.0074, 0.6829], ["O", 0.7128, 0.3376, 0.8987], ["O", 0.7342, 0.0565, 0.9524], ["Zr", 0.3891, 0.7177, 0.8289], ["Zr", 0.8593, 0.504, 0.7657], ["Zr", 0.1744, 0.9168, 0.5864], ["O", 0.2001, 0.2219, 0.4777], ["O", 0.2273, 0.1318, 0.7386], ["O", 0.8719, 0.8602, 0.4453], ["Zr", 0.9226, 0.6871, 0.5931], ["O", 0.2817, 0.982, 0.9535], ["Y", 0.1718, 0.9918, 0.7934], ["O", 0.3752, 0.3652, 0.449], ["O", 0.5336, 0.8036, 0.7943], ["O", 0.9926, 0.148, 0.6752], ["O", 0.1146, 0.9602, 0.6459], ["O", 0.4727, 0.794, 0.963], ["O", 0.3557, 0.8882, 0.5961], ["O", 0.2498, 0.0348, 0.541], ["O", 0.2718, 0.5545, 0.8278], ["Zr", 0.6708, 0.4727, 0.851], ["O", 0.1408, 0.5857, 0.7255], ["O", 0.3676, 0.0032, 0.7946], ["Zr", 0.9242, 0.0123, 0.6327], ["O", 0.0202, 0.5213, 0.4718], ["O", 0.5465, 0.0123, 0.6025], ["O", 0.5039, 0.1944, 0.5467], ["O", 0.4877, 0.2418, 0.7578], ["Y", 0.5934, 0.5574, 0.6195], ["O", 0.8121, 0.4882, 0.9644], ["Zr", 0.5933, 0.9476, 0.8367], ["O", 0.0141, 0.0282, 0.4772], ["Zr", 0.5591, 0.3572, 0.7077], ["O", 0.5132, 0.0322, 0.8918], ["O", 0.5273, 0.2253, 0.9571], ["O", 0.6815, 0.7135, 0.4662], ["O", 0.9492, 0.642, 0.6588], ["O", 0.0103, 0.9419, 0.832], ["O", 0.2279, 0.5187, 0.6481], ["Zr", 0.44, 0.0229, 0.5475], ["O", 0.0672, 0.4556, 0.8944], ["O", 0.7563, 0.5913, 0.7195], ["O", 0.5063, 0.565, 0.8393], ["O", 0.3747, 0.3807, 0.9873], ["O", 0.7038, 0.1298, 0.8488], ["O", 0.0679, 0.1751, 0.8037], ["Zr", 0.8861, 0.3984, 0.9174], ["O", 0.5074, 0.9933, 0.4895], ["Zr", 0.6996, 0.6213, 0.5197], ["Zr", 0.0954, 0.3317, 0.8471], ["O", 0.9555, 0.2826, 0.9595], ["O", 0.2522, 0.2042, 0.6192], ["O", 0.1656, 0.318, 0.6887], ["O", 0.9439, 0.399, 0.7183], ["O", 0.0187, 0.0314, 0.5754], ["O", 0.5721, 0.0016, 0.6968], ["O", 0.8766, 0.8801, 0.9814], ["O", 0.728, 0.6143, 0.8054], ["Zr", 0.4296, 0.0708, 0.7403], ["O", 0.1894, 0.7264, 0.4783], ["O", 0.713, 0.2357, 0.7251], ["O", 0.1243, 0.1326, 0.9862], ["O", 0.7796, 0.375, 0.8057], ["O", 0.0498, 0.4337, 0.7951], ["O", 0.3622, 0.8658, 0.4462], ["Zr", 0.3997, 0.8862, 0.9184], ["O", 0.7831, 0.5658, 0.5921], ["O", 0.8671, 0.9292, 0.6929], ["O", 0.6816, 0.3716, 0.6575], ["O", 0.8734, 0.3597, 0.4397], ["O", 0.5037, 0.8104, 0.8699], ["O", 0.5691, 0.6469, 0.5598], ["Y", 0.8706, 0.7308, 0.8432], ["Zr", 0.6226, 0.3199, 0.5167], ["Zr", 0.4706, 0.8958, 0.6504], ["O", 0.5774, 0.4626, 0.7607], ["Zr", 0.0522, 0.6515, 0.5116], ["O", 0.4129, 0.6281, 0.7621], ["Zr", 0.1661, 0.3081, 0.7541], ["Zr", 0.8882, 0.3943, 0.5661], ["O", 0.8768, 0.7072, 0.5277], ["Zr", 0.7941, 0.7536, 0.6818], ["Zr", 0.0928, 0.1341, 0.5191]]}, "definitions": "The barrier for holes is the channel's valence edge less the insulator's, and that for electrons is the insulator's conduction edge less the channel's. By our own rule, the glass's valence edge passes over one filled level for every 20 anions, which in oxides usually puts it 0.2 to 0.7 eV under the highest, and with nitrogen can put it further. Its conduction edge passes over up to as many empty levels that are spread over fewer than ten atoms.", "run_times": ["r²SCAN and HSE06 on the channel's crystal in our DFT code (8 atoms): 26 s on 16 vCPUs (Intel Xeon).", "melt, quench and vibrations of the glass with PET-MAD, 6 runs (103 atoms): 875 to 2,463 s each on 4 vCPUs (AMD EPYC, Intel Xeon).", "r²SCAN relaxation of the glass in our DFT code, 6 runs (103 atoms): 186 to 377 s each on 16 vCPUs (AMD EPYC).", "levels of the glass in our DFT code, once with HSE06 and twice with dielectric-dependent PBE0, 6 runs (103 atoms): 260 to 349 s each on 16 vCPUs (AMD EPYC, Intel Xeon).", "melt and quench of the insulator on the channel with PET-MAD, 10 runs (216 atoms): 528 to 1,448 s each on 16 vCPUs (AMD EPYC, Intel Xeon).", "r²SCAN relaxation of the stack in our DFT code, 10 runs (216 atoms): 92 to 184 s each on 16 vCPUs (AMD EPYC, Intel Xeon)."]}